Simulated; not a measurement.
{"formula": "PdGeO4", "space_group": "C2/m", "property": "relaxed structure and formation energy", "method": {"name": "r²SCAN+rVV10", "program": "dft", "known_error": "On layered crystals in our tests, it missed measured formation enthalpies by 0.08 eV per atom and volumes by 1.9% on average. Its competing phases and elements may have used one too. Put on one zero, their energies agreed within 0.13 meV per atom in nine of ten, but about one magnetic run in fifty ended in another state."}, "notes": ["A learned potential took the relaxation's first steps, and DFT finished it. No distortion of lower symmetry was looked for, except any that an order of spins or orbitals brings, so the crystal may be unstable against one.", "The hull is built from a list of measured and predicted phases of these elements, in the same method. Most of those were relaxed by a learned potential and then loosely by DFT, which in a few left the potential's cell as it was.", "In our tests the cohesive energies of 22 transition metals missed by 0.4 eV per atom on average, and a compound carries its elements' errors in proportion.", "A label such as O1 counts that element's sites, in the structure's order.", "Our list of phases has no other structure of this formula, so none was compared.", "In our tests on compounds of Rh, Ir, Pd, Pt or Au with oxygen or a halogen, the gap in r²SCAN+rVV10 was typically 30 to 50% narrower than HSE06's, which may itself be too wide."], "structure": {"cell": {"a": 8.943, "b": 2.937, "c": 5.132, "beta": 101}, "sites": [["Pd", "2a", 0, 0, 0], ["Ge", "2d", 0, 0.5, 0.5], ["O", "4i", 0.1097, 0, 0.3792], ["O", "4i", 0.3891, 0, 0.1441]], "relaxed_in": "r²SCAN+rVV10", "before_relaxation": {"source": "a calculated one from the Alexandria database", "space_group": "C2/m", "cell": {"a": 10.087, "b": 2.987, "c": 5.217, "beta": 99.5}, "sites": [["Pd", "2a", 0, 0, 0], ["Ge", "2d", 0, 0.5, 0.5], ["O", "4i", 0.0989, 0, 0.3741], ["O", "4i", 0.4003, 0, 0.1487]]}}, "values": {"formation_energy_eV_per_atom": -1.11, "energy_above_hull_meV_per_atom": 95, "cohesive_energy_eV_per_atom": 4.43, "band_gap_eV": 1.83, "gap_is_direct": false, "least_direct_gap_eV": 2.12, "density_g_per_cm3": 6.1, "volume_Å3_per_atom": 11.03, "magnetic_order": "none", "dimensions_of_bonding": 2, "is_polar": false, "nearest_neighbours_Å": {"Ge–O": 1.9, "Pd–O": 1.99}, "neighbours": {"Pd": "6 O (4 at 1.99 and 2 at 2.01 Å) [PdO₆ octahedron, angles 80 to 100°]", "Ge": "6 O (2 at 1.90 and 4 at 1.93 Å) [GeO₆ octahedron, angles 81 to 99°]", "O1": "2 Ge at 1.93 Å and 1 Pd at 2.01 Å", "O2": "1 Ge at 1.90 Å and 2 Pd at 1.99 Å"}, "shortest_distances_of_other_pairs_Å": {"Pd–Pd": 2.94, "Ge–Ge": 2.94, "Pd–Ge": 2.96}, "lowest_mixture_of_other_formulas": [{"formula": "GeO2", "space_group": "P4_2/mnm", "share_of_atoms": 0.5, "formation_energy_eV_per_atom": -1.903, "structure_is_from": "the Materials Project"}, {"formula": "PdO2", "space_group": "Pnnm", "share_of_atoms": 0.5, "formation_energy_eV_per_atom": -0.506, "structure_is_by_analogy": true}], "energy_above_that_mixture_meV_per_atom": 95}, "notes_on_the_results": {"notes": ["Through its 6 O, Pd shares edges with 2 Pd and 4 Ge. Through its 6 O, Ge shares edges with 4 Pd and 2 Ge.", "The strongest bonds, judged by their lengths, form layers, and the shortest contact between those is O–O at 2.97 Å.", "The formation energy is relative to fcc Pd (ferromagnetic in r²SCAN+rVV10, unlike the real metal; the moments lower that metal by about 10 meV per Pd atom), diamond Ge and O₂ molecules.", "No moments survive from a start with parallel spins.", "The band gap is indirect, from a point near k = (0.01, 0.35, 0.5) to the zone-boundary point k = (0, 0, 0.5). The least direct gap lies at the zone-boundary point k = (0, 0, 0.5). Here k is in the reciprocal axes of the conventional cell."]}, "run_times": {"relaxation_and_ground_state": ["The learned potential PET-MAD, first guess at the structure, which DFT may not use (6 atoms): 15 s on 4 vCPUs (AMD EPYC).", "r²SCAN+rVV10 single point (6 atoms, 128 k-points, spin-polarised): 7 s on 4 vCPUs (AMD EPYC).", "r²SCAN+rVV10 relaxation (6 atoms, 128 k-points, 9 steps): 14 s on 4 vCPUs (AMD EPYC).", "r²SCAN+rVV10 relaxation (6 atoms, 648 k-points, 2 steps): 8 s on 16 vCPUs (AMD EPYC).", "r²SCAN+rVV10 single point with band energies, 3 runs (6 atoms, 128 k-points): from 6 s (bands at 45 k-points) to 11 s (bands at 235 k-points) on 4 vCPUs (AMD EPYC), summing to 23 s.", "Together these used 6.1 vCPU-minutes."]}}